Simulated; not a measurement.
{"formula": "Y2ZnAl2", "space_group": "P4/mbm", "property": "Bader charges", "method": {"name": "r²SCAN, with Bader's analysis of the density", "program": "our DFT code", "known_error": "In our tests on over 100 crystals, our DFT code's and VASP's mean charges of an element differed by 0.01 e in the median, and by about 0.3 e at most, in perchlorates, where our DFT code's match a calculation with all the electrons."}, "notes": ["A Bader charge is not an oxidation state: in a salt it's usually smaller, and in an alloy it also counts how the atoms share the space.", "Our own script averages the atoms' charges, and gives any maximum of the density on a bond between two like atoms of a non-metal or metalloid to those atoms.", "Electrons between the atoms, as in an electride, count as an atom's unless the density has a maximum there."], "caution": "The crystal's structure or ground state is in some doubt; see the notes after the results.", "values": {"mean_charges_e": {"Y": 1.42, "Zn": -1.26, "Al": -0.8}, "mean_basin_volumes_Å3": {"Y": 18.0, "Zn": 27.4, "Al": 23.9}}, "structure": {"cell": {"a": 6.873, "c": 4.708}, "sites": [["Y", "4g", 0.1699, 0.6699, 0], ["Zn", "2b", 0, 0, 0.5], ["Al", "4h", 0.3639, 0.8639, 0.5]], "relaxed_in": "r²SCAN", "starting_structure": "a calculated one from the Alexandria database"}, "ground_state": {"method": "r²SCAN", "program": "our DFT code", "energy_above_hull_meV_per_atom": 68, "magnetic_order": "none"}, "notes_on_the_results": {"notes": ["The remaining notes are on the crystal's structure and ground state.", "The crystal lies 68 meV per atom above another structure of this formula, one from Alexandria in space group C2/m."]}, "run_times": {"this_property": ["Our DFT code, r²SCAN single point with Bader charges (10 atoms, 384 k-points): 29 s on 4 vCPUs (Intel Xeon)."]}}